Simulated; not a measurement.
{"formula": "Hf3TiO8", "space_group": "P-1", "property": "surface energy and band edges", "of": {"face": "(1 0 -2)", "termination": "5 O, with Hf2O at 0.18 Å beneath it as cut"}, "method": {"name": "r²SCAN on a slab, with HSE06 for the band edges that are marked so", "program": "dft", "known_error": "In our tests on ten faces, ionisation energies were on average 0.4 eV off in HSE06 and 0.8 in r²SCAN, and up to 1.1 and 1.7 too low (MgO), and seven faces' affinities 0.3 and 0.4 eV off on average, and up to 0.9 and 1.2; the surface energy is untested."}, "notes": ["The band edges are the crystal's own, and leave out the face's states in the gap.", "The cut breaks 13.4 Hf–O (2.07 to 2.24 Å) and 2.7 Ti–O (1.88 Å) bonds per nm², for the two new faces together.", "The slab is bare and stoichiometric. A learned potential (PET-OMat) chose its cut and starting positions, from which r²SCAN relaxed it, with its middle held. A reconstruction may have been missed.", "The values leave out spin–orbit coupling.", "The remaining notes are on the crystal's structure and ground state.", "In a wide-gap oxide of Ti, V, Nb, Ta, Mo or W, the gap in r²SCAN is typically 0 to 15% below the measured edge of absorption, by our tests."], "values": {"surface_energy_J_per_m2": 1.61, "ionisation_energy_eV": 6.48, "electron_affinity_eV": 3.16, "ionisation_energy_hse06_eV": 7.16, "electron_affinity_hse06_eV": 2.57, "gap_at_face_eV": 2.98, "filled_surface_states_above_valence_top_eV": 0.34, "tensile_surface_stress_averaged_over_directions_N_per_m": 0.6, "outer_atoms_move_out_from_slab_middle_A": {"O": -0.09}}, "structure": {"cell": {"a": 5.044, "b": 5.26, "c": 10.203, "alpha": 90.66, "beta": 90.83, "gamma": 99.17}, "sites": [["Hf", "2i", 0.2154, 0.2859, 0.4804], ["Hf", "2i", 0.2183, 0.2916, 0.9786], ["Hf", "2i", 0.2201, 0.794, 0.7704], ["Ti", "2i", 0.2484, 0.7938, 0.2731], ["O", "2i", 0.0391, 0.0346, 0.6243], ["O", "2i", 0.0505, 0.0217, 0.1219], ["O", "2i", 0.0613, 0.533, 0.6248], ["O", "2i", 0.0633, 0.5293, 0.1342], ["O", "2i", 0.4273, 0.6471, 0.407], ["O", "2i", 0.426, 0.6567, 0.9168], ["O", "2i", 0.4337, 0.137, 0.3383], ["O", "2i", 0.4449, 0.16, 0.8323]], "relaxed_in": "r²SCAN", "starting_structure": "an ordered model of a disordered alloy, made by putting other elements into a structure from the Materials Project or the Crystallography Open Database and relaxing it with the learned potential PET-OMat", "slab": {"atoms": 120, "thickness_A": 18.0, "surface_cell": {"a": 5.26, "b": 14.24, "gamma": 97.0}}}, "ground_state": {"method": "r²SCAN", "program": "dft", "energy_above_hull_meV_per_atom": 27, "magnetic_order": "none"}, "run_times": {"this_property": ["The learned potential PET-OMat, first guess at the structure, which DFT may not use (24 atoms): 12 s on 4 vCPUs (AMD EPYC).", "The learned potential PET-OMat, screening and relaxations of candidate slabs, 4 runs: from 2.0 min (at most 128 atoms, 1 face) to 7.8 min (at most 128 atoms, 18 faces) on 16 vCPUs, summing to 17 min.", "r²SCAN relaxation in a fixed cell, 8 runs (cell with vacuum): from 29 s (48 atoms, 8 k-points, 6 steps) to 2.3 min (144 atoms, 6 k-points, 7 steps) on 16 vCPUs (AMD EPYC), summing to 9.1 min.", "r²SCAN single point, 14 runs: from 7 s (24 atoms, 48 k-points) to 79 s (144 atoms, 6 k-points, cell with vacuum) on 16 vCPUs, summing to 6.3 min.", "r²SCAN single point (24 atoms, 40 k-points): 19 s on 4 vCPUs (AMD EPYC).", "r²SCAN single point with band energies, 4 runs (cell with vacuum): from 59 s (72 atoms, 8 k-points, bands at 22 k-points) to 2.5 min (120 atoms, 8 k-points, bands at 22 k-points) on 16 vCPUs (AMD EPYC), summing to 7.0 min.", "r²SCAN single point with band energies, 2 runs (24 atoms, bands at 1 k-point): 14 s (18 k-points) and 18 s (32 k-points) on 4 vCPUs (AMD EPYC).", "HSE06 single point with band energies (24 atoms, 18 k-points, bands at 1 k-point): 20 s on 16 vCPUs (AMD EPYC).", "HSE06 single point (96 atoms, 2 k-points, cell with vacuum): 63 min on 32 vCPUs (AMD EPYC).", "HSE06 single point, 3 runs (cell with vacuum): from 20 min (48 atoms, 6 k-points) to 2.5 h (72 atoms, 3 k-points) on 16 vCPUs, summing to 3.2 h.", "Together these used 96 vCPU-hours.", "These runs were for 4 cuts of its faces together."]}}